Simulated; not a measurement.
{"step": "Ru(PhEt)* + O* → Ru(cyclo[C(CHCH3)CHCHCHCHCH])* + OH*", "abbreviations": {"PhEt": "ethylbenzene, C8H10"}, "face": "Ru(0001)", "about": "Part of a network of reactions for the thermal atomic layer deposition of Ru on itself. The slab was cut from the crystal at rev-vdW-DF2's lattice (a = 2.711, c = 4.276 Å), and is 6.4 Å thick, with its lowest 50% of atoms held. In rev-vdW-DF2's tests of this slab with Cl, CO and an adatom, a finer k-mesh than the energies' moved an energy of adsorption by up to 0.01 eV (0.5%), a wider cell (where the site was the same) by 0.01 eV (0.6%), and more held layers by 0.07 eV (3.3%), where the percentages are of those energies' mean size.", "method": "Plane-wave PAW DFT in our DFT code. rev-vdW-DF2 made the structures and vibrations, from starts that learned potentials proposed, and r²SCAN+rVV10, optB88-vdW and RPBE are single points on those structures. optB88-vdW is close kin to rev-vdW-DF2, so their agreement shows little, and RPBE has no dispersion, so it binds large fragments too weakly. A star marks what is adsorbed. Each fragment is alone in its cell on a clean face, where a film that grows is crowded and rough. Energies are electronic, with no zero-point energy unless they say so. The slab is Ru100, with its lowest 50 atoms held, in a cell of 1.59 nm² by 25 Å, with a dipole correction. Its k-mesh is 2×2 shifted for structures and 3×3 shifted for energies, which are extrapolated from a Gaussian smearing of 0.2 eV. Each energy had a search for lower electronic states. rev-vdW-DF2's also tested for a magnet, and the other methods have spin only where it found one. Wavenumbers are with the slab held still, so by the reduced mass the stretch of a bond to one of its atoms is too low, by up to about half where that atom is much the lighter. Reactants and products are each at their lowest found, and apart, from runs that aren't among those timed here. Atoms count as bonded within 1.22 times the sum of their covalent radii plus 0.1 Å, and hollows of different stacking aren't told apart.", "search": "The learned potential PET-MAD began 18 scans and 40 guesses with the bonds half made, and refined the lowest, which it also tried at 24 other places. Another learned potential climbed from 32 copies of the lowest tops. DFT tried 4 of the lowest paths, and a lower one may exist. Moves between sites and conformers are taken to be faster than the step. One calculator jumped between all these structures, which is the likely cause of any warning on its trajectory's energy.", "known_errors": ["Against 15 barriers of small molecules on Ru, Rh, Ir and NiAl, derived from measurements (three are those of functionals that match molecular beams, one of them RPBE), the mean absolute error was 0.41 eV (46% of the mean size) in rev-vdW-DF2, 0.50 (55%) in r²SCAN+rVV10, 0.35 (39%) in optB88-vdW and 0.16 (18%) in RPBE. On average rev-vdW-DF2 put the 7 from the gas 0.56 eV (77%) too low, the 5 splittings on the surface 0.29 eV (31%) too low and the 3 recombinations 0.28 eV (22%) too high. In rev-vdW-DF2, 29 differences between them of over 0.2 eV (0.87 on average) were 58% off, and 86% had the right sign. So rev-vdW-DF2 missed our pass mark (0.2 eV and 25%, with differences under 50% off and 85% right in sign). RPBE met it. Trends between faces are barely tested. No measured case had a halogen, a precursor or a large ligand, or was on Mo or a silicide.", "In all 26 whole reactions that were checked against tabulated enthalpies (of metal halides, carbonyls and RuO₄), all four methods put the way from the gaseous precursor to the film too far uphill, by a mean 1.6 to 1.9 eV a molecule (47% to 57% of the mean size). Their spread doesn't show this error, and how it's shared among the steps is unknown.", "A random 162 steps were searched again on PET-MAD alone, about three times as hard and from another seed. In rev-vdW-DF2 its top was over 0.1 eV lower (about 14% of a typical barrier) in 24, and that much higher in 11. Only 10 of the lower ones were converged saddles that lead to the products, and those were at most 0.5 eV lower.", "As a test of the program alone, VASP made r²SCAN+rVV10 single points on the same structures for 1099 steps of smaller fragments without spin. Its barriers differed from our DFT code's by a mean 0.004 eV (0.6% of their mean size), and by at most 0.03."], "outcome": "The top is a saddle that was converged on DFT's forces, with a negative curvature along its mode. DFT relaxations from its two sides gave the structures before and after it. Those could stop at 0.05 eV/Å, so either may be a shelf and no true minimum.", "top_above_the_reactants_eV": {"rev-vdW-DF2": 1.39, "r²SCAN+rVV10": 1.53, "optB88-vdW": 1.42, "RPBE": 1.4, "range": "0.14 eV, 10% of their mean size (0.14 eV without RPBE)"}, "reaction_energy_eV": {"rev-vdW-DF2": 0.18, "r²SCAN+rVV10": 0.1, "optB88-vdW": 0.43, "RPBE": 1.12, "range": "1.02 eV, 223% of their mean size (0.33 eV without RPBE)", "signs": "agree"}, "rates": {"about": "By transition-state theory, at kT/h over the highest in free energy of the top and the two sides, with no tunnelling, diffusion or count of equivalent paths. Where two fragments meet, a constant is per site, and is to be multiplied by both coverages. The adsorbate's atoms vibrate harmonically on a rigid slab, with imaginary modes and those under 50 cm⁻¹ raised to that, which understates the entropy of what is loosely bound.", "°C": [200, 300, 400], "forward": {"rev-vdW-DF2_zero_point_change_to_the_top_eV": -0.14, "rev-vdW-DF2_prefactor_over_the_top_at_300_°C_per_s": "3.8e+12", "log10_rate_constant_per_s": {"rev-vdW-DF2": [-0.8, 1.6, 3.3], "r²SCAN+rVV10": [-2.3, 0.4, 2.2], "optB88-vdW": [-1.1, 1.4, 3.1], "RPBE": [-0.9, 1.5, 3.2], "range": [1.5, 1.2, 1.1], "range_without_RPBE": [1.5, 1.2, 1.1]}}, "backward": {"rev-vdW-DF2_zero_point_change_to_the_top_eV": 0.0, "rev-vdW-DF2_prefactor_over_the_top_at_300_°C_per_s": "1.8e+13", "log10_rate_constant_per_s": {"rev-vdW-DF2": [0.3, 2.6, 4.2], "r²SCAN+rVV10": [-2.1, 0.6, 2.5], "optB88-vdW": [2.7, 4.5, 5.8], "RPBE": [10.2, 10.7, 11.1], "range": [12.3, 10.1, 8.6], "range_without_RPBE": [4.8, 3.9, 3.3]}}}, "in_rev-vdW-DF2": {"apart": {"Ru(PhEt)*": "Ru to 3 Ru", "O*": "O to 3 Ru", "Ru(cyclo[C(CHCH3)CHCHCHCHCH])*": "Ru to 3 Ru; C to 1 Ru (×5)", "OH*": "O to 3 Ru"}, "along_the_path": {"before": {"eV_against_the_top_on_the_structures_mesh": -1.01, "parting_C6–H7_Å": 1.1, "forming_H7–O20_Å": 2.33, "bonded": "Ru to 3 Ru; O to 3 Ru"}, "top": {"eV_against_the_top_on_the_structures_mesh": 0.0, "parting_C6–H7_Å": 1.57, "forming_H7–O20_Å": 1.09, "bonded": "Ru to 3 Ru; O to 3 Ru"}, "after": {"eV_against_the_top_on_the_structures_mesh": -0.02, "parting_C6–H7_Å": 1.83, "forming_H7–O20_Å": 1.01, "bonded": "Ru to 3 Ru; O to 3 Ru"}}, "at_the_top": {"bonds_to_the_slab_Å": {"Ru1–Ru(s)": [2.42, 2.48, 2.53], "O20–Ru(s)": [2.11, 2.13, 2.18]}, "own_bonds_Å": {"C2–C6": 1.51, "Ru1–C9": 2.52, "C6–C9": 1.41, "Ru1–C10": 2.31, "C9–C10": 1.45, "Ru1–C12": 2.29, "C10–C12": 1.42, "Ru1–C14": 2.27, "C12–C14": 1.42, "Ru1–C16": 2.29, "C14–C16": 1.42, "Ru1–C18": 2.32, "C9–C18": 1.45, "C16–C18": 1.41}, "bader_charge_e": -0.44, "bader_charges_e": {"Ru1": 0.24, "C2": 0.03, "C6": -0.12, "C9": -0.01, "C10": -0.1, "C12": -0.07, "C14": -0.08, "C16": -0.07, "C18": -0.09, "O20": -1.02}, "work_function_eV": {"clean": 5.29, "with_it": 4.42}, "d_band_centre_of_the_bonded_atoms_when_clean_eV": -1.46, "largest_move_of_a_slab_atom_Å": 0.15, "wavenumbers_cm-1": "437i 39 54 62 94 103 124 151 161 227 238 258 277 281 295 389 421 430 494 524 578 593 649 765 785 839 867 899 918 933 963 986 991 999 1020 1048 1080 1133 1146 1199 1279 1338 1356 1375 1406 1418 1437 1441 1461 1476 1628 2900 2942 3008 3024 3082 3096 3100 3108 3119", "structure_Å": "Ru1 0.00 0.00 1.84; C2 -0.59 -3.98 4.08; H3 -0.19 -5.00 4.01; H4 -1.12 -3.88 5.04; H5 -1.35 -3.89 3.28; C6 0.51 -2.96 3.91; H7 1.04 -3.41 2.50; H8 1.49 -3.21 4.33; C9 0.25 -1.59 3.78; C10 -1.08 -1.03 3.60; H11 -1.93 -1.71 3.51; C12 -1.32 0.36 3.67; H13 -2.35 0.73 3.60; C14 -0.24 1.28 3.70; H15 -0.43 2.35 3.69; C16 1.09 0.77 3.70; H17 1.93 1.46 3.65; C18 1.32 -0.62 3.65; H19 2.34 -0.98 3.59; O20 1.29 -3.76 1.50; Ru(s) -1.53 -0.74 0.03; Ru(s) -0.05 1.78 0.05; Ru(s) 1.45 -0.71 0.04; Ru(s) 1.31 -5.37 0.03; Ru(s) -0.03 -3.06 0.02; Ru(s) 2.66 -3.04 0.03"}}, "notes": ["Whatever has over nine atoms other than H is in a wider cell than the rest. Each energy is taken against its own cell's clean slab."], "doubts": ["Some of these results are doubtful; see the notes after them."], "notes_on_the_results": {"doubts": ["Ru(cyclo[C(CHCH3)CHCHCHCHCH])* has a ring that lies on the slab, and holds its Ru by only one carbon, so it's well on the way to splitting."]}, "run_times": ["a search for a fragment's poses with the learned potential PET-MAD (119 atoms): 879 s on 16 vCPUs (Intel Xeon).", "a search for a step's saddles with the learned potential PET-MAD (120 atoms): 1,973 s on 16 vCPUs (AMD EPYC).", "rev-vdW-DF2 search for a saddle and its ends in our DFT code, with the learned potential PET-MAD choosing the steps, 2 runs (120 atoms): 1,276 to 1,855 s each on 16 vCPUs (AMD EPYC).", "rev-vdW-DF2 relaxation of a slab in our DFT code (100 atoms): 82 s on 16 vCPUs (AMD EPYC).", "rev-vdW-DF2 single point on a slab in our DFT code, with a search for lower electronic states, 3 runs (100 to 120 atoms): 47 to 1,191 s each on 16 vCPUs (AMD EPYC).", "r²SCAN+rVV10 single point on a slab in our DFT code, with a search for lower electronic states, 2 runs (100 to 120 atoms): 266 to 563 s each on 16 vCPUs (AMD EPYC).", "optB88-vdW single point on a slab in our DFT code, with a search for lower electronic states, 2 runs (100 to 120 atoms): 78 to 191 s each on 16 vCPUs (AMD EPYC).", "RPBE single point on a slab in our DFT code, with a search for lower electronic states, 2 runs (100 to 120 atoms): 54 to 152 s each on 16 vCPUs (AMD EPYC).", "searches for saddles and their ends with a learned potential, and not DFT (120 atoms): 20 s on one shared H100.", "rev-vdW-DF2 force constants of an adsorbate by finite differences in our DFT code, 4 runs (120 atoms): 1,066 to 1,365 s each on 16 vCPUs (AMD EPYC)."]}